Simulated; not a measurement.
{"formula": "WTeO6", "space_group": "R-3", "property": "band gap", "method": {"name": "HSE06, without phonons or spin–orbit coupling, but for the values that name the coupling", "program": "dft", "known_error": "In our tests on 25 oxides of early transition metals to which it gave 2 to 4 eV, HSE06 missed the measured gap, mostly an edge of absorption, by 0.4 eV on average, and was usually too wide."}, "notes": ["The change that spin–orbit coupling makes to the gap is from HSE06 made self-consistent with it.", "Coordinates of k are in the reciprocal axes of the conventional cell."], "structure": {"cell": {"a": 5.069, "c": 13.114}, "sites": [["W", "3a", 0, 0, 0], ["Te", "3b", 0, 0, 0.5], ["O", "18f", 0.0003, 0.3964, 0.2504]], "relaxed_in": "r²SCAN", "starting_structure": "a calculated one from the Alexandria database"}, "values": {"band_gap_eV": 3.39, "gap_type": "indirect", "valence_top_at": "Γ", "conduction_bottom_at": "zone-boundary point k = (0, 0.5, 1)", "least_direct_gap_eV": 3.84, "least_direct_gap_at": "zone-boundary point k = (0, 0.5, 1)", "band_gap_with_spin_orbit_eV": 3.38, "least_direct_gap_with_spin_orbit_eV": 3.84}, "ground_state": {"method": "r²SCAN", "program": "dft", "energy_above_hull_meV_per_atom": 22, "band_gap_eV": 2.42, "band_gap_with_spin_orbit_eV": 2.41, "magnetic_order": "none"}, "run_times": {"this_property": ["HSE06 single point with band energies, 2 runs (8 atoms): 7 s (50 k-points, bands at 1 k-point) and 11 s (98 k-points, bands at 2 k-points) on 16 vCPUs (AMD EPYC).", "HSE06+SOC single point with band energies (8 atoms, 50 k-points, bands at 1 k-point): 38 s on 16 vCPUs (AMD EPYC).", "Together these used 15 vCPU-minutes."]}}